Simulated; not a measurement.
{"formula": "BaAu2P4", "space_group": "Fddd", "property": "doping limits", "method": {"name": "r²SCAN supercells of the charged native defects, at one k-point, corrected for their size, and set against HSE06's band edges", "program": "VASP 6.6.1, with our DFT code for the band edges and the permittivity, and pydefect 0.10.1 for the correction", "known_error": "Where two crystals' limits differed by 0.75 eV or more, the one with the lower value had reached the higher measured carrier density in 26 of 26 p-type pairs, mostly against three oxides, and 36 of 47 n-type ones, and in wide gaps the limits can be too hopeful by 0.7 eV or more."}, "notes": ["The limits are from vacancies of Ba, Au and P; interstitial Ba, Au and P; the antisites Ba on Au, Ba on P, Au on Ba, Au on P, P on Ba and P on Au. Net charges are in brackets, with any spin. The elements' usual charges are no guide here, so each is taken with its electrons paired at growing charges of both signs, up to one that is too great for it, and beyond 4 only as far as its ions' full charges lead. One that involves only Ba keeps its usual charge, though. Unpaired electrons are tried where one of those states has a level for them. A listed state needn't be the defect's stable one anywhere in the gap, and at a high charge may include carriers that the host traps beside it. A defect that rebuilds its bonds in a way that wasn't calculated may cost less, which would make a limit too hopeful. The supercell has 56 atoms, and its images lie 11.1 Å apart. There, at one mean-value k-point, away from Γ, VASP relaxed 118 defect structures with PBEsol, and then, with r²SCAN, each defect's best at each charge that it held. A relaxation stops, often at its first step in the second functional, once it is predicted to gain under 4 meV more in the first or 8 meV in the second, and that gain is counted. One that runs out of steps may have up to 50 meV left. The size correction (after Kumagai and Oba) uses a static permittivity of 14 to 24 by axis.", "A limit is the Fermi level at which the first of these native defects costs nothing, and says nothing of whether a dopant dissolves or is shallow."], "caution": "The crystal's structure or ground state is in some doubt; see the notes after the results.", "structure": {"origin_choice": 2, "cell": {"a": 6.456, "b": 9.061, "c": 22.313}, "sites": [["Ba", "8a", 0.125, 0.125, 0.125], ["Au", "16g", 0.125, 0.125, 0.2892], ["P", "32h", 0.0638, 0.0116, 0.546]], "relaxed_in": "r²SCAN", "starting_structure": "a measured one from the Crystallography Open Database"}, "values": {"host_band_gap_eV": 0.69, "p_type_limit_above_valence_band_eV": -0.87, "n_type_limit_below_conduction_band_eV": -0.47, "growth_for_these_limits": "the best for each doping"}, "ground_state": {"method": "r²SCAN", "program": "our DFT code", "energy_above_hull_meV_per_atom": 0, "magnetic_order": "none"}, "notes_on_the_results": {"notes": ["Aligned by the mean electrostatic potential, HSE06's valence-band top lies 0.24 eV below r²SCAN's, and its conduction-band bottom 0.01 eV below r²SCAN's, whose gap is 0.46 eV with the supercell's settings. These values leave out spin–orbit coupling, which widens the ground state's gap by 0.05 eV. The chemical potentials are bounded by the crystal's competing phases, calculated in our DFT code with r²SCAN at 0 K. Any lower form of its own formula is ignored.", "p-type limit: −0.87 eV, counted from the valence-band top into the gap, and so inside the band. Only with the Fermi level there would interstitial Au (+) and interstitial P (+) cost nothing. This is in the growth that favours p-type doping most, with chemical potentials, counted from the elements at 0 K, of −2.65 eV for Ba, −0.26 eV for Au and −0.23 eV for P, in equilibrium with solid BaP₃ from the Materials Project.", "In that growth, with the Fermi level at the valence-band top, the formation energies, in the order in which the donors would pin it, are 0.87 eV for interstitial Au (+), 0.87 eV for interstitial P (+), 1.77 eV for Au on P (2+), 3.10 eV for interstitial P (3+), 5.19 eV for Ba on P (5+), 3.12 eV for Ba on Au (3+), 3.19 eV for interstitial Au (3+), 4.33 eV for Ba on P (4+, spin 1/2), 3.55 eV for Ba on P (3+), 1.35 eV for the Au vacancy (+), 3.11 eV for interstitial Ba (2+), 1.59 eV for the P vacancy (+), 3.22 eV for Ba on P (2+, spin 1/2), 3.24 eV for Ba on Au (2+, spin 1/2), 1.63 eV for Au on P (+, spin 1/2), 2.95 eV for Ba on P (+), 2.96 eV for Ba on Au (+), 3.13 eV for P on Ba (+) and 3.53 eV for interstitial Ba (+, spin 1/2). Where a defect costs more at a greater charge, by these energies it never takes that charge with the Fermi level in the gap. Interstitial Au (+) has 2 P at 2.32 Å and 1 Au at 2.71 Å.", "n-type limit: −0.47 eV, counted from the conduction-band bottom into the gap, and so inside the band. Only with the Fermi level there would the Ba vacancy (2−) cost nothing. This is in the growth that favours n-type doping most, with chemical potentials, counted from the elements at 0 K, of −2.63 eV for Ba, −0.25 eV for Au and −0.24 eV for P, in equilibrium with solid BaP₃ from the Materials Project and solid BaAuP from the Materials Project.", "In that growth, with the Fermi level at the conduction-band bottom, the formation energies, in the order in which the acceptors would pin it, are 0.93 eV for the Ba vacancy (2−), 0.48 eV for the Au vacancy (−), 1.18 eV for P on Au (2−), 2.04 eV for Au on Ba (3−), 2.51 eV for P on Ba (3−), 4.43 eV for P on Ba (5−), 3.78 eV for P on Ba (4−, spin 1/2), 1.94 eV for Au on P (2−), 1.95 eV for Au on Ba (2−, spin 1/2), 2.48 eV for P on Ba (2−, spin 1/2), 1.25 eV for the P vacancy (−), 1.66 eV for Au on Ba (−), 1.71 eV for interstitial Au (−), 1.72 eV for Au on P (−, spin 1/2), 1.84 eV for interstitial P (−), 2.00 eV for P on Ba (−) and 3.33 eV for Ba on P (−). Where a defect costs more at a greater charge, by these energies it never takes that charge with the Fermi level in the gap. Around the Ba vacancy (2−), its 6 nearest Au (at first 3.38 to 3.66 Å away) move about 0.1 Å inwards, and its 8 nearest P (at first 3.49 to 3.94 Å away) move by under 0.05 Å on average.", "The Au vacancy (3+), the Au vacancy (2+), the P vacancy (3+), the P vacancy (2+), interstitial Au (2+), interstitial P (2+), Au on Ba (+), Au on P (4+), Au on P (3+), P on Ba (3+), P on Ba (2+), P on Au (2+) and P on Au (+) are left out, since each doesn't hold that charge here, and takes electrons from the valence band or from distant atoms. The Au vacancy (3−), the Au vacancy (2−), the P vacancy (3−), the P vacancy (2−), interstitial Au (3−), interstitial Au (2−), interstitial P (3−), interstitial P (2−), Ba on Au (−), Ba on P (3−), Ba on P (2−), Au on P (4−), Au on P (3−), P on Au (4−), P on Au (−) and P on Au (3−) are left out, since each doesn't hold that charge here, and gives electrons to the conduction band or to distant atoms. Whether a defect holds a charge was tested only in PBEsol or r²SCAN, so a state that is left out might be held with the Fermi level between r²SCAN's band edge and HSE06's. The p-type limit lies beyond r²SCAN's own band edge, so such a state could pin the Fermi level sooner. A hole or an electron in a wide orbital that is made of a band's own states is taken to move with that band's edge from r²SCAN to HSE06. The formation energies above include that change, which is −0.01 eV for interstitial Ba (+, spin 1/2), 0.48 eV for interstitial Au (3+), 0.48 eV for interstitial P (3+), 0.48 eV for Ba on P (5+), 0.24 eV for Ba on P (4+, spin 1/2), 0.48 eV for P on Ba (+) and −0.03 eV for interstitial Au (−). Far inside a band, a charge state that wasn't calculated can form first. So may one that the defect doesn't hold at the band's edge. Such a limit can therefore be too hopeful, by up to about 1 eV.", "The remaining notes are on the crystal's structure and ground state.", "In r²SCAN, a gap as narrow as this crystal's is often half the real one, or less."]}, "run_times": {"this_property": ["Our DFT code, r²SCAN single point (14 atoms, 32 k-points): 8 s on 4 vCPUs (AMD EPYC).", "Our DFT code, HSE06 single point with band energies (14 atoms, 63 k-points, bands at 5 k-points): 3.9 min on 16 vCPUs (AMD EPYC).", "Our DFT code, r²SCAN single point with band energies (14 atoms, 72 k-points, bands at 4 k-points): 14 s on 4 vCPUs (AMD EPYC).", "Our DFT code, r²SCAN DFPT Γ-point phonons, permittivity and Born charges with their ground state (14 atoms, 96 k-points, 280-point k-mesh for the density and further k-points of its own for the field's response): 2.0 min on 16 vCPUs (AMD EPYC).", "Our DFT code, r²SCAN DFPT Γ-point phonons with their ground state (14 atoms, 297 k-points): 1.8 min on 16 vCPUs (AMD EPYC).", "pydefect, finite-size charge corrections, 155 runs: 2 to 3 s each on 4 vCPUs (AMD EPYC), summing to 6.4 min.", "Its runs, timed or not, include those on the perfect crystal, and any on an element, but not those behind its hull of competing phases."]}}